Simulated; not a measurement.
{"formula": "C30H22N6", "space_group": "P-1", "property": "refractive index and optical absorption", "method": {"name": "r²SCAN+rVV10 by independent particles, moved to HSE06's gap, without excitons, local fields, phonons or spin–orbit coupling", "program": "dft", "known_error": "In our tests on three crystals of molecules or rare-gas atoms the refractive index was 6 to 9% too high, partly because their relaxed cells are denser than the measured ones."}, "notes": ["Local fields, which are strong in a molecule or a molecular ion, would lower the index most along its bonds, and can halve the birefringence.", "The onsets rest on HSE06's gap, which is too narrow in such crystals, and leave out excitons, which lower a real edge and so take back much of that error, or reverse it. In our two tests, that gap lay 0.3 and 0.4 eV above the measured edge of absorption.", "Coordinates of k are in the reciprocal axes of the conventional cell."], "caution": "The crystal's structure or ground state is in some doubt; see the notes after the results.", "values": {"refractive_index_at_long_wavelengths": 1.88, "electronic_permittivity": 3.54, "refractive_index_at_589_nm": 1.88, "refractive_index_at_589_nm_by_polarisation": {"at 14° from a": 1.64, "nearly perpendicular to the ac plane": 1.94, "at 27° from c": 2.04}, "birefringence_at_long_wavelengths": 0.331, "birefringence_at_589_nm": 0.398, "abbe_number": null, "onset_of_direct_absorption_at_1_per_μm_eV": 1.63, "onset_above_band_gap_eV": 0.0, "onset_of_direct_absorption_at_10_per_μm_eV": 1.68, "direct_absorption_at_589_nm_per_μm": 0, "efficiency_of_an_ideal_solar_cell_0.5_μm_thick_by_direct_absorption_percent": 18.1}, "structure": {"cell": {"a": 7.739, "b": 7.963, "c": 10.61, "alpha": 112.68, "beta": 103.64, "gamma": 92.98}, "sites": [["C", "2i", 0.0066, 0.1425, 0.1289], ["C", "2i", 0.0368, 0.8299, 0.9953], ["C", "2i", 0.0448, 0.9711, 0.1276], ["C", "2i", 0.094, 0.767, 0.2561], ["C", "2i", 0.0964, 0.9432, 0.2588], ["C", "2i", 0.1619, 0.0938, 0.3889], ["C", "2i", 0.2539, 0.8242, 0.6101], ["C", "2i", 0.3254, 0.6768, 0.6271], ["C", "2i", 0.3332, 1.0026, 0.7063], ["C", "2i", 0.3274, 0.459, 0.0077], ["C", "2i", 0.3513, 0.4823, 0.8894], ["C", "2i", 0.4497, 0.4535, 0.2478], ["C", "2i", 0.4524, 0.1229, 0.167], ["C", "2i", 0.4818, 0.0285, 0.8193], ["C", "2i", 0.4756, 0.4766, 0.119], ["H", "2i", 0.0116, 0.2565, 0.2284], ["H", "2i", 0.068, 0.6963, 0.9892], ["H", "2i", 0.1368, 0.797, 0.5219], ["H", "2i", 0.193, 0.4277, 0.0144], ["H", "2i", 0.2338, 0.4666, 0.8037], ["H", "2i", 0.2711, 0.5337, 0.5572], ["H", "2i", 0.2801, 0.1193, 0.6923], ["H", "2i", 0.3071, 0.4305, 0.2409], ["H", "2i", 0.3369, 0.1135, 0.0825], ["H", "2i", 0.4514, 0.835, 0.104], ["H", "2i", 0.4828, 0.4253, 0.6554], ["N", "2i", 0.0873, 0.6177, 0.2517], ["N", "2i", 0.2162, 0.2253, 0.4957], ["N", "2i", 0.4705, 0.7056, 0.7367]], "relaxed_in": "r²SCAN+rVV10", "starting_structure": "a measured one from the Crystallography Open Database"}, "ground_state": {"method": "r²SCAN+rVV10", "program": "dft", "energy_above_hull_meV_per_atom": 263, "magnetic_order": "none"}, "notes_on_the_results": {"notes": ["Every transition is moved up by 0.63 eV, which makes the least direct gap 1.63 eV, as in HSE06. That is also its band gap.", "The transition across r²SCAN+rVV10's least direct gap, at the zone-boundary point k = (0, 0.5, −0.5), is forbidden or nearly so: its Kane energy 2|p|²/m is under 0.01 eV. The first transition at that point whose mean Kane energy is 1 eV or more lies 2.11 eV higher. But absorption is strong just above that gap, so the transition across the least direct gap doesn't describe the edge.", "The polarisations' onsets lie close together: their spread, from where one reaches 1 per μm to where all do, is 0.03 eV.", "Up to 9 eV, the mean ε₂, smoothed by 0.1 eV, has 5 peaks, of which the lowest in energy and the most prominent are 0.63 at 2.7 eV, 4.0 at 3.9 eV, 3.9 at 5.2 eV and 6.8 at 6.0 eV.", "The mean index rises by 0.1809 from 656 to 486 nm, for an Abbe number of 4.9, which doesn't count, since the crystal absorbs at or near those wavelengths.", "Sunlight (AM1.5G) offers 24.7 mA/cm² above the band gap of 1.63 eV, of which a film 500 nm thick on a mirror, with no reflection at its front, absorbs 14.9. With only the radiative loss of a perfect absorber with that gap, a film's efficiency would be 18.1%.", "The remaining notes are on the crystal's structure and ground state.", "In our tests on crystals of molecules, so narrow a gap in r²SCAN+rVV10 was typically 25 to 40% narrower than HSE06's, which may itself be too narrow."]}, "run_times": {"this_property": ["HSE06 single point with band energies (58 atoms, 18 k-points, bands at 9 k-points): 59 s on 32 vCPUs (Intel Xeon).", "r²SCAN+rVV10 single point with independent-particle optics (58 atoms, 72 k-points, 36-point k-mesh for the optics, 226 bands, k·p interpolation between the k-points): 60 s on 16 vCPUs (Intel Xeon).", "r²SCAN+rVV10 single point with independent-particle optics (58 atoms, 72 k-points, 1 k-point for the optics, 70 empty bands): 31 s on 16 vCPUs (AMD EPYC).", "Together these used 56 vCPU-minutes."]}}